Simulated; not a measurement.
{"material": "amorphous SiO₂/largely crystalline HfO₂ with an oxide layer of 75% Lu and 25% Zr", "family": "dipole layers between amorphous silica and largely crystalline hafnia", "design": {"dopant": "Lu", "codopant": "Zr", "share": 25}, "added_cations_1e14_per_cm2": {"Lu": 5.44, "Zr": 1.81}, "method": "Learned potentials made this structure. NEP89 quenched the two films, and PET-MAD relaxed them, and then, with every mass set to 25 u, melted the middle of the stack at 5000 K, held it at 3200 K for 4.5 ps, cooled it to 1400 K in 9 ps and then to 100 K, and relaxed it. r²SCAN at 500 eV (PAW, Γ point, dipole correction) then relaxed it for up to 12 steps, towards 0.12 eV/Å. Atoms tagged 0 stayed where the potentials put them, and those tagged 2 moved as one body. The undoped stacks' and crystalline oxides' values were calculated beforehand in the DFT code, with the same PAW files. A threshold shift is the vacuum step of a blank, which is the same stack with a layer of HfO₂, less this stack's.", "check_against_measurements": "This method missed its check: for six elements, differences between mean shifts were 0.32 V off, where 0.25 was allowed and predicting no change gives 0.44. That supports a large change's direction, and not its size. The other quantities are unchecked. No measured shift was compared for Lu. No measured shift was compared for Zr.", "limits": "There is no silicon channel, gate metal or fixed charge, and the layer was put at the interface by hand. The potentials have no explicit long-range electrostatics. PET-MAD's energies favour large dipoles more than r²SCAN's do, so it probably exaggerates differences between layers. The slab's free faces can set its gap. The melt's height is fixed by an assumed volume for each oxide, which the added thickness mostly repeats.", "note": "This is one small glass. Its step scatters from glass to glass by 0.6 to 1.2 V, depending on the layer, so only the mean of many is a prediction. A state's shares are as the DFT code divides it among the atoms, and another division would give other shares.", "zero_of_the_shifts": "The blank only adds HfO₂ to HfO₂, which should shift nothing, yet its vacuum step lies 0.26 ± 0.05 V from that of the stack with no layer, for an unknown cause. So the zero of these shifts is unsure by about that much, and those from the blank were mostly more negative than the measured ones. This layer's mean shift is negative from the blank and positive from the stack with no layer, so the calculation doesn't show which way it moves a threshold.", "threshold_shift_of_all_cells_V": {"mean": -0.255, "standard_error": 0.071, "cells": 127, "mean_from_the_stack_with_no_layer": 0.009}, "r2SCAN": {"vacuum_step_hafnia_less_silica_eV": -1.157, "slab_gap_eV": 3.6, "highest_filled_state_shares": {"O": 0.85, "Si": 0.0, "Hf": 0.0, "Lu": 0.15, "Zr": 0.0}, "lowest_empty_state_shares": {"O": 0.43, "Si": 0.0, "Hf": 0.51, "Lu": 0.0, "Zr": 0.05}, "threshold_shift_V": -0.014, "largest_force_left_eV_per_angstrom": 0.034, "dopants": {"Lu": {"effective_coordination_number": 5.26, "oxygen_bond_angstrom": 2.193, "share_of_its_oxygens_on_Si": 0.38, "share_of_its_oxygens_on_Hf": 0.58}, "Zr": {"effective_coordination_number": 6.17, "oxygen_bond_angstrom": 2.131, "share_of_its_oxygens_on_Si": 0.25, "share_of_its_oxygens_on_Hf": 0.83}}, "Si_O_Si_bridges": 44, "oxygens_on_one_Si": 8, "O_O_bonds": 0}, "structure_from_the_learned_potentials": {"cell_angstrom": [10.5, 10.5, 29.0], "elements": "O O O O O Si Si O O O O O O O Si O O Si O O O Si Si Si Si O O Si O O O Si O Si O O O O O O O Si O O O Si O Si O O Si Si O O Si O Si O O Si Si O O O Si O Si O O Si O Si Hf Hf Hf Hf Hf O O O O Hf O O Hf O Hf Hf Hf O O O O Hf O Hf O O O O O O O O O O O O O O O Hf Hf O Hf O Hf O O O Hf O Hf O O O O Hf O Hf O Hf Hf Hf O O O O O O O O O Hf O O Lu Lu Zr Lu O O O O Lu O Zr O O O Lu Lu O O O", "tags": "111011110011111000011110100010110000011011011000010000010010110001100001212121212122212122111222111222212211211212212212111122111111212212212211111111111111111111111", "positions_angstrom": [[2.79, 0.199, 9.706], [2.449, 8.375, 10.734], [2.213, 4.474, 9.995], [6.349, 4.383, 5.748], [6.938, 8.986, 9.271], [2.979, 7.42, 11.924], [1.958, 4.618, 11.61], [1.922, 6.206, 11.856], [3.03, 7.819, 6.1], [0.044, 4.913, 8.478], [10.483, 0.331, 9.896], [0.389, 4.159, 11.878], [7.181, 7.585, 11.494], [6.025, 5.066, 11.374], [4.52, 0.57, 13.645], [4.617, 9.996, 6.268], [5.6, 1.878, 5.754], [1.66, 4.864, 8.534], [2.139, 3.711, 7.502], [9.337, 7.618, 13.926], [4.556, 7.126, 11.549], [6.63, 3.587, 11.441], [2.507, 9.172, 9.355], [7.954, 4.515, 6.012], [5.963, 6.602, 10.925], [3.749, 8.804, 8.449], [10.024, 2.492, 7.434], [2.183, 3.877, 5.881], [6.581, 2.89, 9.963], [4.959, 3.397, 7.827], [6.051, 0.158, 13.763], [9.642, 3.269, 11.432], [3.728, 3.622, 5.451], [8.817, 10.15, 6.148], [9.662, 0.844, 5.416], [1.021, 2.878, 5.286], [1.15, 9.013, 8.447], [3.952, 0.53, 12.119], [6.214, 6.547, 9.32], [2.187, 6.271, 7.939], [3.128, 4.045, 12.561], [3.196, 1.222, 10.865], [5.723, 0.973, 8.227], [9.341, 8.558, 9.945], [3.676, 10.07, 14.654], [6.803, 7.678, 8.299], [1.872, 5.429, 5.473], [10.202, 9.527, 8.93], [5.679, 7.827, 7.13], [1.737, 1.76, 11.35], [5.149, 3.364, 6.2], [10.038, 2.383, 5.806], [9.385, 9.998, 7.649], [8.171, 4.303, 7.627], [5.798, 0.552, 6.644], [4.139, 2.273, 10.09], [9.48, 3.697, 8.375], [8.848, 3.365, 5.266], [9.79, 1.749, 12.041], [4.233, 8.568, 6.935], [7.87, 8.886, 10.616], [9.365, 3.14, 9.86], [7.244, 10.468, 6.265], [8.555, 5.945, 5.495], [9.135, 7.288, 6.215], [5.89, 2.708, 12.573], [5.35, 2.361, 9.018], [8.223, 7.359, 7.574], [0.26, 7.228, 6.392], [1.817, 6.752, 6.428], [8.934, 8.699, 5.413], [0.442, 0.731, 11.398], [0.886, 1.389, 23.298], [6.694, 5.899, 19.039], [3.48, 3.139, 22.213], [0.238, 5.975, 19.733], [8.728, 6.639, 22.19], [6.375, 1.986, 17.928], [2.364, 4.888, 21.918], [5.212, 5.685, 17.552], [7.609, 4.89, 21.905], [1.247, 3.434, 17.487], [4.851, 3.143, 23.686], [7.293, 10.133, 23.723], [6.145, 1.387, 23.309], [0.886, 10.483, 19.039], [3.481, 6.641, 22.21], [2.547, 0.974, 15.703], [8.726, 10.139, 22.189], [2.037, 3.136, 23.734], [2.101, 6.465, 19.958], [6.128, 4.03, 19.338], [8.66, 6.579, 19.998], [6.146, 4.889, 23.306], [10.095, 3.138, 23.665], [0.89, 4.886, 23.3], [0.68, 10.022, 12.366], [8.788, 10.313, 14.282], [0.945, 10.031, 15.53], [4.89, 1.395, 21.728], [4.891, 8.389, 21.726], [7.294, 6.639, 23.721], [2.036, 6.639, 23.727], [6.302, 10.474, 19.694], [7.61, 8.388, 21.902], [10.137, 1.392, 21.708], [2.72, 10.305, 17.341], [2.832, 4.6, 17.688], [10.138, 8.393, 21.71], [5.063, 6.767, 19.827], [4.413, 8.411, 17.731], [6.147, 8.386, 23.305], [8.808, 8.613, 18.998], [7.294, 3.14, 23.723], [0.889, 8.39, 23.298], [9.451, 9.582, 17.323], [3.479, 10.142, 22.209], [4.85, 10.142, 23.681], [1.233, 2.483, 19.247], [2.035, 10.139, 23.73], [2.736, 0.961, 19.027], [6.481, 4.892, 14.021], [6.292, 1.89, 19.97], [8.886, 10.271, 20.076], [10.096, 6.64, 23.664], [4.85, 6.64, 23.686], [7.657, 5.137, 17.14], [5.237, 8.805, 19.463], [8.405, 2.717, 20.097], [6.232, 5.845, 15.686], [9.367, 2.129, 17.661], [7.633, 3.103, 16.881], [8.727, 3.14, 22.19], [9.912, 1.451, 19.523], [2.362, 1.391, 21.915], [10.138, 4.887, 21.712], [0.066, 4.824, 18.209], [2.365, 8.392, 21.917], [4.888, 4.894, 21.727], [3.605, 10.024, 20.076], [10.094, 10.145, 23.663], [7.609, 1.388, 21.912], [7.015, 7.973, 18.532], [1.018, 9.1, 17.433], [3.124, 2.184, 17.25], [4.18, 2.396, 19.596], [7.601, 8.637, 13.702], [9.64, 0.788, 15.891], [4.685, 3.988, 13.949], [7.742, 1.334, 13.227], [0.934, 2.236, 15.824], [6.128, 7.746, 15.099], [5.63, 3.567, 16.041], [3.948, 1.96, 14.404], [3.892, 7.987, 15.345], [4.234, 5.717, 15.019], [4.663, 3.597, 17.85], [8.176, 2.285, 15.187], [2.738, 7.96, 13.428], [7.837, 10.016, 11.729], [0.567, 8.639, 13.844], [3.327, 6.626, 18.25], [2.107, 7.616, 16.613], [8.173, 3.62, 12.027], [0.087, 7.692, 18.653]]}, "structure_after_r2SCAN": {"cell_angstrom": [10.5, 10.5, 29.0], "elements": "O O O O O Si Si O O O O O O O Si O O Si O O O Si Si Si Si O O Si O O O Si O Si O O O O O O O Si O O O Si O Si O O Si Si O O Si O Si O O Si Si O O O Si O Si O O Si O Si Hf Hf Hf Hf Hf O O O O Hf O O Hf O Hf Hf Hf O O O O Hf O Hf O O O O O O O O O O O O O O O Hf Hf O Hf O Hf O O O Hf O Hf O O O O Hf O Hf O Hf Hf Hf O O O O O O O O O Hf O O Lu Lu Zr Lu O O O O Lu O Zr O O O Lu Lu O O O", "tags": "111011110011111000011110100010110000011011011000010000010010110001100001212121212122212122111222111222212211211212212212111122111111212212212211111111111111111111111", "positions_angstrom": [[2.755, 0.275, 9.585], [2.456, 8.487, 10.734], [2.206, 4.429, 9.977], [6.349, 4.383, 5.748], [6.931, 9.001, 9.234], [2.942, 7.446, 11.862], [1.918, 4.644, 11.571], [1.874, 6.249, 11.698], [3.03, 7.819, 6.1], [0.044, 4.913, 8.478], [10.454, 0.343, 9.877], [0.356, 4.194, 11.866], [7.143, 7.602, 11.447], [5.981, 5.076, 11.34], [4.467, 0.529, 13.542], [4.617, 9.996, 6.268], [5.6, 1.878, 5.754], [1.66, 4.864, 8.534], [2.139, 3.711, 7.502], [9.226, 7.553, 13.773], [4.519, 7.143, 11.501], [6.609, 3.608, 11.406], [2.506, 9.224, 9.326], [7.954, 4.515, 6.012], [5.926, 6.61, 10.895], [3.749, 8.804, 8.449], [10.024, 2.492, 7.434], [2.183, 3.877, 5.881], [6.59, 2.905, 9.932], [4.959, 3.397, 7.827], [5.999, 0.123, 13.66], [9.616, 3.295, 11.422], [3.728, 3.622, 5.451], [8.817, 10.15, 6.148], [9.662, 0.844, 5.416], [1.021, 2.878, 5.286], [1.15, 9.013, 8.447], [3.932, 0.47, 12.005], [6.206, 6.543, 9.299], [2.187, 6.271, 7.939], [3.073, 4.088, 12.534], [3.172, 1.234, 10.797], [5.723, 0.973, 8.227], [9.341, 8.539, 9.931], [3.634, 10.017, 14.538], [6.803, 7.678, 8.299], [1.872, 5.429, 5.473], [10.202, 9.527, 8.93], [5.679, 7.827, 7.13], [1.723, 1.764, 11.321], [5.149, 3.364, 6.2], [10.038, 2.383, 5.806], [9.385, 9.998, 7.649], [8.171, 4.303, 7.627], [5.798, 0.552, 6.644], [4.141, 2.297, 10.078], [9.48, 3.697, 8.375], [8.848, 3.365, 5.266], [9.77, 1.772, 12.018], [4.233, 8.568, 6.935], [7.863, 8.889, 10.569], [9.359, 3.132, 9.852], [7.244, 10.468, 6.265], [8.555, 5.945, 5.495], [9.135, 7.288, 6.215], [5.857, 2.701, 12.505], [5.352, 2.364, 9.01], [8.223, 7.359, 7.574], [0.26, 7.228, 6.392], [1.817, 6.752, 6.428], [8.934, 8.699, 5.413], [0.417, 0.751, 11.374], [0.725, 1.294, 23.114], [6.576, 5.787, 18.914], [3.319, 3.044, 22.03], [0.104, 5.91, 19.57], [8.568, 6.544, 22.006], [6.264, 1.883, 17.744], [2.203, 4.793, 21.734], [5.101, 5.572, 17.423], [7.448, 4.795, 21.722], [1.114, 3.348, 17.325], [4.69, 3.048, 23.503], [7.132, 10.038, 23.54], [5.984, 1.292, 23.126], [0.77, 10.396, 18.887], [3.32, 6.546, 22.027], [2.448, 0.897, 15.548], [8.566, 10.044, 22.005], [1.876, 3.042, 23.551], [1.978, 6.388, 19.802], [6.019, 3.908, 19.16], [8.522, 6.477, 19.829], [5.985, 4.794, 23.123], [9.934, 3.044, 23.481], [0.729, 4.792, 23.116], [0.646, 10.036, 12.335], [8.722, 10.26, 14.16], [0.856, 9.946, 15.4], [4.729, 1.3, 21.544], [4.73, 8.294, 21.543], [7.133, 6.544, 23.537], [1.875, 6.544, 23.543], [6.179, 10.368, 19.503], [7.449, 8.293, 21.719], [9.977, 1.297, 21.525], [2.612, 10.212, 17.181], [2.71, 4.498, 17.51], [9.977, 8.298, 21.526], [4.94, 6.676, 19.667], [4.299, 8.299, 17.549], [5.986, 8.292, 23.121], [8.665, 8.531, 18.809], [7.133, 3.045, 23.539], [0.728, 8.295, 23.114], [9.337, 9.51, 17.167], [3.318, 10.047, 22.026], [4.689, 10.047, 23.498], [1.12, 2.394, 19.082], [1.874, 10.045, 23.547], [2.615, 0.875, 18.853], [6.444, 4.885, 13.937], [6.159, 1.779, 19.79], [8.756, 10.181, 19.892], [9.936, 6.545, 23.481], [4.689, 6.546, 23.503], [7.57, 5.065, 17.024], [5.106, 8.705, 19.285], [8.273, 2.614, 19.922], [6.168, 5.824, 15.593], [9.292, 2.088, 17.511], [7.536, 3.032, 16.747], [8.566, 3.045, 22.006], [9.799, 1.357, 19.367], [2.201, 1.296, 21.731], [9.977, 4.792, 21.528], [-0.035, 4.762, 18.049], [2.204, 8.298, 21.733], [4.727, 4.799, 21.544], [3.473, 9.927, 19.891], [9.933, 10.05, 23.48], [7.448, 1.294, 21.728], [6.883, 7.859, 18.354], [0.913, 9.008, 17.292], [3.018, 2.095, 17.083], [4.066, 2.295, 19.413], [7.505, 8.612, 13.616], [9.562, 0.724, 15.762], [4.653, 3.951, 13.88], [7.692, 1.301, 13.109], [0.838, 2.152, 15.657], [6.057, 7.724, 15.008], [5.548, 3.504, 15.886], [3.872, 1.913, 14.272], [3.841, 7.956, 15.28], [4.182, 5.695, 14.916], [4.551, 3.495, 17.68], [8.097, 2.236, 15.058], [2.664, 7.92, 13.373], [7.81, 10.043, 11.641], [0.468, 8.565, 13.735], [3.2, 6.495, 18.091], [1.991, 7.519, 16.5], [8.146, 3.658, 11.998], [-0.054, 7.619, 18.505]]}, "run_times": ["melt and quench of 2 cells with the learned potential PET-MAD, 64 runs (165 atoms): 2,137 to 4,841 s each on 4 vCPUs (AMD EPYC, Intel Xeon).", "r²SCAN relaxation, 127 runs (165 atoms): 140 to 736 s each on 16 vCPUs (AMD EPYC, Intel Xeon).", "HSE06 single point, 4 runs (165 atoms): 404 to 910 s each on 16 vCPUs (AMD EPYC, Intel Xeon)."]}